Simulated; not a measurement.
{"formula": "LiTaO3", "space_group": "Cmcm", "property": "Seebeck coefficient against doping and temperature", "of": {"carriers": "electrons"}, "method": {"name": "Boltzmann equation at a constant relaxation time, on r²SCAN's bands with spin–orbit coupling", "program": "The DFT code and BoltzTraP2 26.3.1", "known_error": "In our only tests with gaps over 1 eV in r²SCAN, on three oxides and TiCoSb, whose gaps reach 2.2 eV, it fell short of all 14 measured coefficients, typically by a third."}, "notes": ["BoltzTraP2 interpolated the bands from 235 k-points that symmetry leaves distinct, and misses further points near the edges by about 1 meV.", "Each mass is that of one parabolic band with as many electrons and the same conductivity or Seebeck coefficient.", "While one sign of carrier conducts, the coefficient depends on how the relaxation time changes with energy, and not on its length. The second set of values has scattering in proportion to the density of states, which in doped crystals missed measurements by more, nearly always falling short, and sometimes had the wrong sign.", "Doping only moves the Fermi level in the static crystal's bands, which is crude at 10²¹ per cm³. Phonon drag and polarons are left out, and whether the crystal can be so doped or so heated isn't calculated.", "The remaining notes are on the crystal's structure and ground state.", "In a wide-gap oxide of Ti, V, Nb, Ta, Mo or W, the gap in r²SCAN is typically 0 to 15% below the measured edge of absorption, by our tests."], "caution": "Some of these results are doubtful; see the notes after them.", "values": {"net_doping_per_cm3": [1e+18, 1e+19, 1e+20, 1e+21], "seebeck_coefficient_microvolt_per_K": {"300 K": [-478, -284, -125, -33], "600 K": [-590, -393, -209, -71], "900 K": [-653, -455, -264, -106]}, "seebeck_coefficient_with_scattering_by_density_of_states_microvolt_per_K": {"300 K": [-410, -220, -70, -14], "600 K": [-514, -318, -142, -32], "900 K": [-578, -380, -194, -52]}, "seebeck_coefficient_by_axis_microvolt_per_K": {"a": {"300 K": [-444, -251, -86, -110], "600 K": [-550, -355, -182, -204], "900 K": [-697, -502, -331, -245]}, "b": {"300 K": [-480, -286, -127, -29], "600 K": [-591, -394, -210, -60], "900 K": [-649, -451, -259, -91]}, "c": {"300 K": [-479, -286, -126, -34], "600 K": [-591, -394, -210, -72], "900 K": [-654, -456, -264, -105]}}, "conductivity_over_relaxation_time_1e18_per_ohm_m_s": {"300 K": [0.049, 0.49, 4.7, 42], "600 K": [0.047, 0.47, 4.6, 41], "900 K": [0.045, 0.45, 4.4, 40]}, "conductivity_over_relaxation_time_by_axis_1e18_per_ohm_m_s": {"a": {"300 K": [0.0068, 0.065, 0.48, 2.3], "600 K": [0.0047, 0.046, 0.39, 4.2], "900 K": [0.0044, 0.043, 0.42, 6.5]}, "b": {"300 K": [0.073, 0.73, 7.2, 65], "600 K": [0.071, 0.71, 7.0, 61], "900 K": [0.068, 0.68, 6.7, 57]}, "c": {"300 K": [0.067, 0.67, 6.6, 60], "600 K": [0.065, 0.65, 6.4, 58], "900 K": [0.063, 0.63, 6.2, 56]}}, "fermi_level_above_the_conduction_band_bottom_eV": {"300 K": [-0.08, -0.01, 0.08, 0.32], "600 K": [-0.21, -0.09, 0.05, 0.31], "900 K": [-0.38, -0.2, 0.0, 0.29]}, "conductivity_mass_in_electron_masses": {"300 K": [0.58, 0.58, 0.59, 0.67], "600 K": [0.6, 0.6, 0.61, 0.68], "900 K": [0.63, 0.63, 0.64, 0.7]}, "seebeck_mass_in_electron_masses": {"300 K": [0.89, 0.9, 1.0, 1.1], "600 K": [1.1, 1.1, 1.1, 1.2], "900 K": [1.1, 1.1, 1.2, 1.3]}, "highest_power_factor_over_relaxation_time_1e10_W_per_m_K2_s": {"300 K": 8.6, "600 K": 25, "900 K": 46}, "doping_at_that_power_factor_per_cm3": {"300 K": 3e+20, "600 K": 3e+20, "900 K": 7e+20}, "seebeck_coefficient_at_that_power_factor_microvolt_per_K": {"300 K": -77, "600 K": -128, "900 K": -129}, "with_a_coefficient_of_at_least_100_microvolt_per_K": {"highest_power_factor_over_relaxation_time_1e10_W_per_m_K2_s": {"300 K": 8.1}, "doping_at_that_power_factor_per_cm3": {"300 K": 2e+20}, "seebeck_coefficient_at_that_power_factor_microvolt_per_K": {"300 K": -100}}, "gap_of_these_bands_eV": 3.13}, "structure": {"cell": {"a": 7.47, "b": 7.589, "c": 7.639}, "sites": [["Li", "4c", 0, 0.0142, 0.25], ["Li", "4c", 0, 0.4582, 0.25], ["Ta", "8d", 0.25, 0.25, 0], ["O", "8e", 0.3195, 0, 0], ["O", "8f", 0, 0.1841, 0.5613], ["O", "8g", 0.1832, 0.2344, 0.25]], "relaxed_in": "r²SCAN", "starting_structure": "a guess, made by putting other elements into another crystal's structure, and relaxing or resizing it with learned potentials"}, "ground_state": {"method": "r²SCAN", "program": "dft", "energy_above_hull_meV_per_atom": 51, "magnetic_order": "none"}, "notes_on_the_results": {"notes": ["The bands have a gap of 3.13 eV, against a gap of 3.18 eV without spin–orbit coupling.", "Within 0.3 eV of their bottom, the conduction bands have minima at Γ (one valley).", "The values without an axis are for grains of all orientations side by side. It can conduct under 5% as well along a as it does at best, so the coefficient there is of little use.", "The highest power factor is sought among the dopings of 10¹⁷ to 10²¹ per cm³ that give the coefficient the carriers' own sign, and leave the Fermi level within 0.5 eV of the gap. At 300 K its coefficient is under 100 μV/K in size, so the carriers' own conduction of heat would leave a poor thermoelectric.", "The remaining notes are on the crystal's structure and ground state.", "The crystal lies 51 meV per atom above another structure of this formula, a measured one (COD 2101846) in space group R3c."]}, "run_times": {"this_property": ["r²SCAN+SOC single point with band energies, 3 runs (20 atoms, 36 k-points): from 20 s (bands at 92 k-points) to 57 s (bands at 129 k-points) on 16 vCPUs, summing to 1.7 min.", "BoltzTraP2, band interpolation and Boltzmann transport (20 atoms, 16 bands, 235 irreducible k-points): 4 s on 4 vCPUs (AMD EPYC).", "BoltzTraP2, band interpolation and search for valleys (20 atoms, 16 bands, 235 irreducible k-points): 2 s on 4 vCPUs (AMD EPYC).", "Together these used 27 vCPU-minutes."]}}